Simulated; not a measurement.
{"formula": "CaMgSi2O6", "space_group": "C2/c", "property": "the elastic constants, and the bulk, shear and Young's moduli", "method": {"name": "small strains, starting from the crystal as relaxed in BLYP", "program": "our DFT code", "run_in": "BLYP", "as_run": ["Our DFT code strained the relaxed crystal, in BLYP."], "by_quantity": ["bulk modulus: BLYP, Hill's mean"], "in_general": "The cell is strained slightly along each independent direction, its atoms are relaxed, and the elastic constants are read from the stresses, in the ground state's own method and magnetic order. The moduli are Hill's means for a dense polycrystal at 0 K. They say how a perfect crystal gives at first, and nothing of when it yields or breaks. Our DFT code, VASP or ABINIT gives the forces and stresses, and our own scripts fit the constants to them. Outside our DFT code they also relax the atoms, and they correct VASP's stress for its cutoff."}, "notes": ["Our DFT code strained the relaxed crystal, in BLYP."], "structure": {"cell": {"a": 9.981, "b": 9.101, "c": 5.382, "beta": 106.97}, "sites": [["Ca", "4e", 0, 0.2039, 0.25], ["Mg", "4e", 0, 0.5941, 0.25], ["Si", "8f", 0.2138, 0.0924, 0.7647], ["O", "8f", 0.1162, 0.4122, 0.1427], ["O", "8f", 0.1365, 0.2472, 0.6815], ["O", "8f", 0.1517, 0.0115, -0.0089]], "relaxed_in": "BLYP", "starting_structure": "a measured one from the Crystallography Open Database"}, "values": {"bulk_modulus_in_GPa": 90, "shear_modulus_in_GPa": 59, "Young's_modulus_in_GPa": 146}, "notes_on_the_results": {"notes": ["Elastic constants in GPa (atoms relaxed under strains of about 1%, x along a and y in the plane of a and b): C₁₁ = 168, C₁₂ = 53.7, C₁₃ = 44.8, C₂₂ = 152, C₂₃ = 54.2, C₃₃ = 249, C₄₄ = 71.4, C₅₅ = 46.4, C₆₆ = 55.9, C₁₅ = 28.9, C₂₅ = 17.3, C₃₅ = 22.9, C₄₆ = 10.7.", "A polycrystal, by Hill's mean: bulk modulus 89.8 GPa, shear modulus 59.3 GPa, Young's modulus 146 GPa, Poisson's ratio 0.23."]}, "run_times": {"this_calculation": ["Our DFT code, BLYP relaxation in a fixed cell for the elastic constants, 9 runs (20 atoms, 90 k-points): from 3 s (1 step) to 82 s (7 steps) on 16 vCPUs, summing to 3.7 min."]}}